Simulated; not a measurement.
{"formula": "BiGeTe3", "space_group": "P-31m", "property": "point defect", "of": {"defect": "interstitial H"}, "method": {"name": "DD-RSH-CAM supercell at one k-point, with the atoms held where r²SCAN+rVV10 left them after a search in PBEsol, and corrected for its size", "program": "VASP 6.6.1, with our DFT code for the band gap and the permittivities, our DFT code for the step to the valence-band top, and pydefect 0.10.1 for the correction", "known_error": "Hydrogen's levels were 0.13 eV from measured ones on average in eight semiconductors. Any check of this hybrid's levels against measurement, here or in the notes, used r²SCAN's step from the supercell's highest filled level to the valence-band top. None was repeated with the hybrid's own step, which is used here. That step is calculated in our DFT code, and is taken to be the same in VASP."}, "notes": ["Those differ slightly, which adds to the error of any difference between the runs, and can by itself fail a check.", "Only its likeliest places were calculated, so a lower one may have been missed. Only the nearest neighbours are listed, so longer bonds may be left out.", "The remaining notes are on the crystal's structure and ground state.", "Without spin–orbit coupling, the gap in r²SCAN+rVV10 of a compound of Pb, Bi or Po can be far wider than the real one, as it is in PbTe and Bi₂Te₃.", "With spin–orbit coupling a gap in r²SCAN+rVV10 is usually too narrow, so it needn't be nearer the real one than the gap without."], "caution": "Some of these results are doubtful; see the notes after them.", "structure": {"cell": {"a": 7.359, "c": 7.258}, "sites": [["Bi", "2c", "1/3", "2/3", 0], ["Ge", "2e", 0, 0, 0.1661], ["Te", "6k", 0.3349, 0, 0.277]], "relaxed_in": "r²SCAN+rVV10", "starting_structure": "a calculated one, made by putting other elements into a structure from the Materials Project or the Crystallography Open Database and relaxing it with the learned potential PET-OMat"}, "values": {"host_band_gap_eV": 0.72, "stable_charges": [1, -1], "transition_levels": [{"charges": "+1/-1", "above_valence_band_eV": 0.33, "below_conduction_band_eV": 0.39}]}, "ground_state": {"method": "r²SCAN+rVV10", "program": "our DFT code", "energy_above_hull_meV_per_atom": 0, "magnetic_order": "none"}, "notes_on_the_results": {"notes": ["Charges from +1 to −1 were calculated, in a supercell of 50 atoms whose images lie 10.3 Å apart. There, at one mean-value k-point, away from Γ, VASP relaxed 13 defect structures with PBEsol, and then, with r²SCAN+rVV10, the best at each charge that the defect held. A relaxation stops, often at its first step in the second functional, once it is predicted to gain under 4 meV more in the first or 8 meV in the second, and that gain is counted. One that runs out of steps may have up to 50 meV left. The size correction (after Kumagai and Oba) uses a static permittivity of 11 to 36 by axis, from our DFT code's perturbation theory with r²SCAN. That functional gives this crystal a direct gap of only 0.54 eV, so the permittivity is a rough one, from a coarse k-mesh that avoids the points of high symmetry.", "VASP then ran DD-RSH-CAM on two of the defect's structures and on the perfect cell, with the atoms held. Those are the states that were stable in r²SCAN or might become so, and the hybrid hasn't tested any other charge. The valence-band top is the perfect cell's highest level, moved by DD-RSH-CAM's own step from its k-point to the true top, and the gap of 0.7 eV is DD-RSH-CAM's by our DFT code. Spin–orbit coupling is left out, and may narrow that gap by up to about 1 eV. The step from the perfect cell's highest filled level to the valence-band top is 0.36 eV, by two DD-RSH-CAM runs in our DFT code on r²SCAN+rVV10's structures: the perfect supercell at its one k-point, and the crystal's own cell on a k-mesh. Having only one k-point shifts that level, usually downwards through the exact exchange, and counting the step from it cancels that error. DD-RSH-CAM's share of exact exchange falls from 100% at short range to 7% at long range, which is the inverse of the crystal's electronic permittivity, and is half way between at 0.4 Å.", "As the Fermi level rises through the gap, the defect's charge goes from +1 to −1. (+1/−1) lies 0.33 eV above the valence-band top and 0.39 eV below the conduction-band bottom. It takes more than one electron at once (negative U), and there the charge 0 lies 0.32 eV higher by a hydrogen-like estimate.", "Counting from the valence-band top, the study from r²SCAN+rVV10's energies, in HSE06's gap of 0.7 eV, has (+1/−1) at 0.32 eV. That puts (+1/−1) 0.43 eV below HSE06's conduction-band bottom.", "At a charge of +1, it has 2 Te at 1.84 to 2.14 Å. At a charge of −1, it has 1 Ge at 1.55 Å."]}, "run_times": {"this_property": ["Our DFT code, r²SCAN DFPT permittivity and Born charges with their ground state (10 atoms, 5×5×5 k-mesh, further k-points of its own for the field's response): 67 s on 16 vCPUs (AMD EPYC).", "Our DFT code, RPA@r²SCAN dielectric matrix at one q-point with its ground state (10 atoms, 3 k-points, 1,420 empty bands, 150 eV screening cutoff): 51 s on 16 vCPUs (Intel Xeon).", "Our DFT code, DD-RSH-CAM single point (10 atoms, 4×4×4 k-mesh): 1.8 min on 16 vCPUs (Intel Xeon).", "Our DFT code, DD-RSH-CAM's screened stand-in single point with band energies (10 atoms, 4×4×4 k-mesh, bands at 1 k-point): 1.8 min on 16 vCPUs (Intel Xeon).", "Our DFT code, r²SCAN single point, 2 runs (10 atoms): 6 s (36 k-points) and 9 s (5×5×5 k-mesh) on 4 vCPUs (AMD EPYC).", "Our DFT code, r²SCAN single point with band energies (10 atoms, 81 k-points, bands at 66 k-points): 9 s on 16 vCPUs (AMD EPYC).", "Our DFT code, r²SCAN single point with band energies, 2 runs (10 atoms, 81 k-points): 10 s (bands at 22 k-points) and 10 s (bands at 21 k-points) on 4 vCPUs (AMD EPYC).", "Our DFT code, HSE06 single point with band energies (10 atoms, 4×4×4 k-mesh, bands at 1 k-point): 49 s on 16 vCPUs (AMD EPYC).", "Our DFT code, r²SCAN single point with band energies (10 atoms, 4×4×4 k-mesh, bands at 4 k-points): 7 s on 4 vCPUs (Intel Xeon Platinum 8488C).", "Our DFT code, r²SCAN DFPT permittivity and Born charges with their ground state (10 atoms, 3×3×3 k-mesh): 6.8 min on 4 vCPUs (Intel Xeon 6975P-C).", "Our DFT code, r²SCAN DFPT Γ-point phonons with their ground state (10 atoms, 3×3×3 k-mesh): 20 min on 4 vCPUs (AMD EPYC 9R45).", "pydefect, finite-size charge corrections, 15 runs: 2 to 3 s each on 4 vCPUs (AMD EPYC), summing to 34 s.", "Our DFT code, DD-RSH-CAM single point of the perfect supercell for the step to the valence-band top (50 atoms, 1 k-point): 21 s on 16 vCPUs (Intel Xeon).", "Our DFT code, DD-RSH-CAM single point with band edges for the step to the valence-band top (10 atoms, 64 k-points): 19 s on 16 vCPUs (Intel Xeon).", "Its runs, timed or not, include those on the perfect crystal, and the semilocal search for the defect's structures."]}}